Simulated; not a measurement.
{"formula": "LiAgBaF6", "space_group": "P312", "property": "magnetic ground state among collinear orders", "method": {"name": "r²SCAN", "program": "dft", "known_error": "On insulators without a U in our tests, it told rightly whether a magnet has a net moment or is an antiferromagnet in 124 of 135, missed measured ordered moments by 0.4 μB on average, and gave an order to 9 of 22 that really have none. Its competing phases and elements may have used any of our builds. Put on one zero, their energies agreed within 0.13 meV per atom in nine of ten, but about one magnetic run in fifty ended in another state."}, "notes": ["The moments are spins alone, and a site's is that within a sphere whose radius is about 0.4 of its atom's shortest bond."], "caution": "Some of these results are doubtful; see the notes after them.", "values": {"magnetic_order": "antiferromagnetic", "kind_of_order_is_decided_in_this_method": true, "net_moment_μB_per_formula_unit": 0.0, "site_moments_μB": {"Ag": [0.96, -0.96], "F": [0.16, -0.16]}, "list_of_orders": [{"order": "the ground state's order (spins opposed in 2/3 of the Ag–Ag pairs at 5.38 Å and none at 5.64 Å)", "energy_meV_per_magnetic_atom": -0.8}, {"order": "spins opposed in 2/3 of the Ag–Ag pairs at 5.38 Å and all at 5.64 Å", "energy_meV_per_magnetic_atom": -0.8}, {"order": "spins opposed in none of the Ag–Ag pairs at 5.38 Å and all at 5.64 Å", "energy_meV_per_magnetic_atom": -0.1}, {"order": "parallel spins", "energy_meV_per_magnetic_atom": 0}]}, "structure": {"cell": {"a": 5.381, "c": 5.642}, "sites": [["Li", "1a", 0, 0, 0], ["Ag", "1c", "1/3", "2/3", 0], ["Ba", "1f", "2/3", "1/3", 0.5], ["F", "6l", 0.037, 0.3285, 0.206]], "relaxed_in": "r²SCAN", "starting_structure": "a calculated one from the Alexandria database"}, "ground_state": {"method": "r²SCAN", "program": "dft", "energy_above_hull_meV_per_atom": 50}, "notes_on_the_results": {"notes": ["By their coarse meshes of k-points, the list's energies can be several meV off.", "The lowest orders that were compared lie within 1 meV per magnetic atom of each other, so in this method the crystal would order only below about 10 K, if at all, unless other pairs of spins couple more strongly.", "Spins are opposed in 2/3 of the Ag–Ag pairs at 5.38 Å and in none at 5.64 Å. The spins form alternating (100) layers, 4.7 Å apart.", "This is the lowest state found from five collinear starts. The list's distances and energies, per Ag, are from rougher runs with fewer k-points, on the structure relaxed from parallel spins. With the full k-points, and relaxed only where that promised a gain, this state lies 0.8 meV per Ag below parallel spins. Relaxing this order promised next to no gain, so its structure is the one to which the parallel start relaxed. The list leaves out the state without moments, which lies at +700.", "Without a U, the gap in r²SCAN of a compound with moments on an open d shell can be several times too narrow."]}}